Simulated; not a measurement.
{"formula": "Rb3U2O5F2", "space_group": "Cmcm", "property": "effective masses", "method": {"name": "r²SCAN+U without spin–orbit coupling or phonons, as the bare bands' conductivity masses, averaged over each edge's carriers at 300 K", "program": "The DFT code and BoltzTraP2 26.3.1"}, "notes": ["A carrier's mass is the harmonic mean over directions.", "The distance to the next band is the least at one k-point, among the states within 0.1 eV of the edge.", "A density-of-states mass is that of one band with both spins which would hold as many carriers.", "The moments are held in their order, which a real crystal may have lost at 300 K. Another order, even of nearly the same energy, can halve or double a heavy mass.", "Values are capped at 50 mₑ. A heavier mass is only rough, and the interpolation's noise can make it far too light.", "These masses can depend strongly on the U, and with the same U two codes differed by a quarter in one of our tests. Real carriers in such a crystal may hop as small polarons, which are left out.", "In reality an actinide's 5f bands are much changed by spin–orbit coupling and by correlation, which are left out, so the figures for any edge that is made of them are only a rough guide.", "Coordinates of k are in the reciprocal axes of the conventional cell.", "The remaining notes are on the crystal's structure and ground state.", "The ground state's moments on uranium are the spins alone, without the orbital moments that spin–orbit coupling brings. The real moments on uranium, and their order, may be quite different, or they may vanish.", "In our tests on UO₂, CeO₂ and CeF₃, the gap in r²SCAN+U was about 1 to 3 eV too narrow (against the measured gaps in Chen and Kaltsoyannis, J. Phys. Chem. C 126, 11426, 2022; Lukens et al., Chemical Science, 2023; and Itoh et al., Journal of Luminescence, 2009).", "With spin–orbit coupling a gap in r²SCAN+U is usually too narrow, so it needn't be nearer the real one than the gap without.", "r²SCAN+U can choose the wrong magnetic order, or give one to a crystal that really has none.", "With a U, an order of the f orbitals can distort a crystal far more than it really does."], "caution": "Some of these results are doubtful; see the notes after them.", "values": {"electron_mass_mₑ": 7.3, "electron_masses_by_direction_mₑ": {"along b": 5.3, "along c": 8.3, "along a": 9.8}, "electron_density_of_states_mass_mₑ": 3.1, "effective_density_of_conduction_states_at_300_K_per_cm3": 1.4e+20, "conduction_bottom_at": "zone-boundary point k = (0, 1, 0)", "distance_to_the_next_conduction_band_of_its_spin_eV": 0.05, "distance_to_the_conduction_bottom_of_the_other_spin_eV": 0.15, "hole_mass_mₑ": 13, "hole_masses_by_direction_mₑ": {"along c": 5.2, "along a": 24, "along b": "over 50"}, "hole_density_of_states_mass_mₑ": 7.2, "effective_density_of_valence_states_at_300_K_per_cm3": 4.8e+20, "valence_top_at": "near k = (0.17, 1, 0)", "distance_to_the_next_valence_band_of_its_spin_eV": 0.0, "distance_to_the_valence_top_of_the_other_spin_eV": 1.33}, "structure": {"cell": {"a": 6.164, "b": 23.587, "c": 6.142}, "sites": [["Rb", "4c", 0, 0.062, 0.25], ["Rb", "4c", 0, 0.2501, 0.25], ["Rb", "4c", 0, 0.4378, 0.25], ["U", "4c", 0, 0.6566, 0.25], ["U", "4c", 0, 0.8423, 0.25], ["O", "4c", 0, 0.7469, 0.25], ["O", "16h", 0.2437, 0.3482, 0.5049], ["F", "4c", 0, 0.5575, 0.25], ["F", "4c", 0, 0.9442, 0.25]], "relaxed_in": "r²SCAN+U (U = 1 eV on uranium)", "starting_structure": "a calculated one from the Alexandria database"}, "ground_state": {"method": "r²SCAN+U", "program": "dft", "energy_above_hull_meV_per_atom": 45, "magnetic_order": "ferrimagnetic"}, "notes_on_the_results": {"notes": ["Holes, whose edge lies at a point near k = (0.17, 1, 0): 5.18 mₑ along c, 24.4 along a and 290 along b, with a harmonic mean of 12.6. Their density-of-states mass, that of one band with both spins which would hold as many carriers as all their valleys do, is 7.16 mₑ. At the edge's own wavevector, the next band of its spin lies 0.13 eV lower. Among the states within 0.1 eV of the edge, that vertical distance falls to zero. The other spin's edge lies about 1.33 eV lower.", "HSE06 puts the valence top near k = (0, 0.8, 0.2), so the holes' masses may differ from these.", "The gap of these bands, 1.31 eV, is well under HSE06's, 2.47, so their edges may be other states than the real ones, or have other shapes.", "The remaining notes are on the crystal's structure and ground state.", "The crystal's relaxation began in space group I4/mmm with 12 atoms in the primitive cell, and didn't keep that symmetry.", "Against the structure on which the magnetic orders were first compared, the lowest one's relaxation shifts atoms by up to 0.07 Å."], "on_the_method": {"known_error": "We have no test on magnets or on bands as narrow as its electrons' and holes', whose masses depend strongly on the functional and the U, and whose real carriers often hop as small polarons."}}, "run_times": {"this_property": ["r²SCAN+U single point with band energies, 5 runs (24 atoms, 96 k-points, spin-polarised): from 1.9 min (bands at 41 k-points) to 12 min (bands at 320 k-points) on 16 vCPUs, summing to 36 min.", "BoltzTraP2, band interpolation and Boltzmann transport (24 atoms, 24 bands, 179 irreducible k-points): 5 s on 4 vCPUs (Intel Xeon).", "Together these used 9.7 vCPU-hours."]}}